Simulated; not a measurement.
{"formula": "MgCoGe", "space_group": "P4/nmm", "property": "phonon-limited electrical resistivity", "method": {"name": "An attempt at harmonic phonons and their coupling to each spin's electrons by linear response in PBEsol, without spin–orbit coupling", "program": "dft", "known_error": "It leaves out magnons and disorder of the spins, and in our tests it gave 0.24 to 0.79 times the measured resistivities of seven magnets that are ordered at 300 K, and Fe's current a polarisation of 21%, against 77% measured in a film (arXiv:2412.20531)."}, "notes": ["It's in PBEsol since we don't run r²SCAN's linear response on magnets."], "caution": "The crystal's structure or ground state is in some doubt; see the notes after the results.", "values": {"resistivity_300K_microohm_cm": null}, "structure": {"origin_choice": 2, "cell": {"a": 3.858, "c": 6.112}, "sites": [["Mg", "2c", 0.25, 0.25, 0.3182], ["Co", "2a", 0.75, 0.25, 0], ["Ge", "2c", 0.25, 0.25, 0.7757]], "relaxed_in": "r²SCAN", "starting_structure": "a calculated one from the Materials Project"}, "ground_state": {"method": "r²SCAN", "program": "dft", "energy_above_hull_meV_per_atom": 0, "magnetic_order": "antiferromagnetic", "kind_of_order_is_decided_in_this_method": false}, "notes_on_the_results": {"notes": ["No value is given. PBEsol loses its moments, so the response would be of another state than the ground state's. Either state may be the real one.", "The remaining notes are on the crystal's structure and ground state.", "An estimate puts this formula's other structure higher. It rests on a stored DFT result in the DFT code's r²SCAN+rVV10, shifted by a fit to the scale of the DFT code's r²SCAN. Only the shift depends on a structure that a learned potential relaxed.", "The magnetic order is undecided, since the lowest states are too close to rank with confidence. DFT often gives a metal weak moments that the real one lacks, so this one's may not be real."]}, "run_times": {"this_property": ["PBEsol single point, 3 runs (6 atoms): from 5 s (100 k-points, spin-polarised) to 14 s (968 k-points, spin-polarised) on 4 vCPUs (AMD EPYC), summing to 26 s.", "PBEsol relaxation (6 atoms, 392 k-points, 5 steps): 9 s on 4 vCPUs (AMD EPYC).", "Together these used 2.3 vCPU-minutes."]}}